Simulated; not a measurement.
{"formula": "VRuAs", "space_group": "F-43m", "property": "point defect", "of": {"defect": "Se on As's site"}, "method": {"name": "HSE06 supercell at one k-point, with the atoms held where r²SCAN left them after a search in PBEsol, and corrected for its size", "program": "VASP 6.6.1, with our DFT code for the band gap and the permittivities, and pydefect 0.10.1 for the correction"}, "notes": ["Charges from +1 to −1 were calculated, in a supercell of 48 atoms whose images lie 10.0 Å apart. There, at one mean-value k-point, away from Γ, VASP relaxed eleven defect structures with PBEsol, and then, with r²SCAN, the best at each charge that the defect held. A relaxation stops, often at its first step in the second functional, once it is predicted to gain under 4 meV more in the first or 8 meV in the second, and that gain is counted. One that runs out of steps may have up to 50 meV left. The size correction (after Kumagai and Oba) uses a static permittivity of 45.", "Only the nearest neighbours are listed, so longer bonds may be left out."], "caution": "Some of these results are doubtful; see the notes after them.", "structure": {"cell": {"a": 5.75}, "sites": [["V", "4a", 0, 0, 0], ["Ru", "4c", 0.25, 0.25, 0.25], ["As", "4b", 0.5, 0.5, 0.5]], "relaxed_in": "r²SCAN", "starting_structure": "a calculated one from the Open Quantum Materials Database"}, "values": {"host_band_gap_eV": 1.16}, "ground_state": {"method": "r²SCAN", "program": "our DFT code", "energy_above_hull_meV_per_atom": 0, "magnetic_order": "none"}, "notes_on_the_results": {"notes": ["VASP then ran HSE06 on two of the defect's structures and on the perfect cell, with the atoms held. Those are the states that were stable in r²SCAN or might become so, and the hybrid hasn't tested any other charge. The valence-band top is the perfect cell's highest level, moved by r²SCAN's step from its k-point to the true top, and the gap of 1.2 eV is HSE06's by our DFT code.", "A carrier is widely spread in the hybrid. In so small a cell its exchange with itself and the size correction then make its level too deep, so that isn't settled.", "As the Fermi level rises through the gap, the defect's charge seems to go from +1 to 0. (+1/0) isn't settled, and came out 0.98 eV above the valence-band top and 0.18 eV below the conduction-band bottom. No negative state was found to be stable in the gap.", "Counting from the valence-band top, the study from r²SCAN's energies, in the same gap, has (+1/0) shallow, under 0.01 eV from the conduction-band bottom by a hydrogen-like model.", "At a charge of +1, it has 4 Ru at 2.48 Å and 6 V at 2.90 Å, where As had 4 Ru at 2.49 Å and 6 V at 2.87 Å. At a charge of 0, with one unpaired electron, it has 4 Ru at 2.48 Å and 6 V at 2.90 Å, where As had 4 Ru at 2.49 Å and 6 V at 2.87 Å.", "At a charge of 0 a carrier has a wide orbital, which in so small a cell gains up to 0.17 eV too much by exchange with itself, so it may be bound that much less.", "At a charge of 0 the host's own atoms have taken moments in the hybrid, which the runs without spin lack. That can make it far too stable, so these levels and energies can't be trusted. At a charge of −1 the extra electrons spread widely from each of the search's usual starting structures that settled in PBEsol, whose conduction band lies too low. So four distorted starting structures were relaxed again at a k-point where that band lies 0.29 eV higher. None gave a settled structure with those electrons localised in the gap. A DX centre isn't ruled out.", "The remaining notes are on the crystal's structure and ground state.", "Learned potentials relaxed some other structures of this formula and put them higher, and DFT didn't calculate them, so one may still be lower.", "In r²SCAN, a gap as narrow as this crystal's is often half the real one, or less."], "on_the_method": {"known_error": "Twenty donors' levels were 0.13 eV from measured ones on average, but the eight deeper than 0.1 eV were 0.3 off and the worst 1.2."}}, "run_times": {"this_property": ["Our DFT code, r²SCAN single point (3 atoms, 6×6×6 k-mesh): 5 s on 4 vCPUs (AMD EPYC).", "Our DFT code, HSE06 single point with band energies (3 atoms, 7×7×7 k-mesh, bands at 7 k-points): 45 s on 16 vCPUs (AMD EPYC).", "Our DFT code, r²SCAN single point with band energies (3 atoms, 7×7×7 k-mesh, bands at 4 k-points): 5 s on 4 vCPUs (AMD EPYC).", "Our DFT code, r²SCAN DFPT Γ-point phonons, permittivity and Born charges with their ground state (3 atoms, 8×8×8 k-mesh, further k-points of its own for the field's response): 19 s on 4 vCPUs (AMD EPYC).", "pydefect, finite-size charge corrections, 10 runs: 2 to 3 s each on 4 vCPUs (AMD EPYC), summing to 29 s.", "Its runs, timed or not, include those on the perfect crystal, and the semilocal search for the defect's structures."]}}